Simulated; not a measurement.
{"formula": "YPuS3", "space_group": "Pnma", "property": "orbital make-up of the electronic states", "method": {"name": "r²SCAN, with Löwdin's projections of the states", "program": "our DFT code", "known_error": "In our tests on 61 crystals, our DFT code and VASP agreed within 0.05 eV on a centre and 1 point on a share nine times in ten, but another choice of orbitals often changes a share by 10 to 60% of itself, and typically moves a centre by 0.1 eV, or by 0.3 for an early metal's d and 0.7 for a metal's p."}, "notes": ["Our DFT code projects the states on free atoms' orbitals, made orthogonal by Löwdin's method, and our own script averages over energy, so counts and shares are approximate.", "A shell's centre is the mean energy of the middle 80% of its filled states, over all its element's atoms, and its marks are the means around their 10% and 90% points. Its count includes its share of the bonds, so a formally empty shell has one too.", "In reality the 5f states of Pu are much changed by spin–orbit coupling and by correlation, which are left out, so their figures are only a rough guide.", "The shares of the highest filled and the lowest empty state are means over any states that are degenerate with them. Those within 0.3 eV can differ, since a flatter band nearby can outweigh that state.", "The rest of the states lies in shells that aren't named, such as most elements' outer s, or in no orbital, as between the atoms. Most metals' empty p shells aren't projected on, so their neighbours' counts and shares take in part of that weight.", "The d shells of Y and Pu are wide enough to take in part of the neighbours' states, so their weight in the filled states can be too high.", "The remaining notes are on the crystal's structure and ground state.", "A partly filled 5f shell has several states in r²SCAN, and a calculation can end in one that is up to 0.1 eV per atom above the lowest, with another gap and another ranking of the magnetic orders.", "r²SCAN puts the filled 5f levels of plutonium too high and the empty ones too low, so the real gap may be much wider than r²SCAN's.", "The ground state's two gaps alone don't show whether spin–orbit coupling has inverted the bands.", "With spin–orbit coupling a gap in r²SCAN is usually too narrow, unless the bands are inverted, so it needn't be nearer the real one than the gap without.", "r²SCAN can choose the wrong magnetic order, or give one to a crystal that really has none."], "caution": "The crystal's structure or ground state is in some doubt; see the notes after the results.", "values": {"filled_shells": {"Y 4d": {"electrons_per_atom": 1.7, "centre_eV": null, "lower_mark_eV": null, "upper_mark_eV": -1.7}, "Pu 6d": {"electrons_per_atom": 2.1, "centre_eV": null, "lower_mark_eV": null, "upper_mark_eV": -1.9}, "Pu 5f": {"electrons_per_atom": 5.3, "centre_eV": -1.01, "lower_mark_eV": -2.4, "upper_mark_eV": -0.2}, "S 3p": {"electrons_per_atom": 4.6, "centre_eV": -3.06, "lower_mark_eV": -4.7, "upper_mark_eV": -1.5}}, "shares_within_0.3_eV_of_the_valence_band_top_percent": {"Pu 5f": 88, "S 3p": 8, "Y 4d": 1, "Pu 6d": 1, "the rest": 1}, "shares_within_0.3_eV_of_the_conduction_band_bottom_percent": {"Pu 5f": 89, "Pu 6d": 4, "S 3p": 3, "Y 4d": 2, "the rest": 1}, "shares_of_the_highest_filled_state_percent": {"Pu 5f": 76, "S 3p": 20, "Pu 6d": 2, "Y 4d": 1, "the rest": 2}, "shares_of_the_lowest_empty_state_percent": {"Pu 6d": 30, "Pu 5f": 29, "Y 4d": 22, "S 3p": 11, "the rest": 7}, "other_spins_edge_below_the_valence_band_top_eV": 0.83, "other_spins_edge_above_the_conduction_band_bottom_eV": 0.26, "top_and_bottom_have_opposite_spins": false}, "structure": {"cell": {"a": 7.425, "b": 3.962, "c": 15.118}, "sites": [["Y", "4c", 0.2366, 0.25, 0.0407], ["Pu", "4c", 0.3669, 0.25, 0.7904], ["S", "4c", 0.1243, 0.25, 0.4331], ["S", "4c", 0.35, 0.25, 0.2185], ["S", "4c", 0.4862, 0.25, 0.6055]], "relaxed_in": "r²SCAN", "starting_structure": "a calculated one from the Alexandria database"}, "ground_state": {"method": "r²SCAN", "program": "our DFT code", "energy_above_hull_meV_per_atom": 2, "magnetic_order": "ferromagnetic", "kind_of_order_is_decided_in_this_method": false}, "notes_on_the_results": {"notes": ["Part of Y 4d lies far down, among the s bands, which pull its lower mark down to −12.1 eV, and can pull its centre too, which comes out at −4.07 eV, so neither is given as a value.", "Part of Pu 6d lies far down, among the s bands, which pull its lower mark down to −12.9 eV, and can pull its centre too, which comes out at −5.35 eV, so neither is given as a value.", "Energies are from the valence-band top, and states are counted down to −12 eV, or −17 for Y 4d, Pu 6d and S 3p. A shell may have gaps between its marks, so its centre is a mean and needn't be a level. Weight in a distant band can pull a mark far out, and the centre too.", "The remaining notes are on the crystal's structure and ground state.", "The ground state's moments on plutonium are the spins alone, without the orbital moments that spin–orbit coupling brings. The real moments on plutonium, and their order, may be quite different, or they may vanish.", "The magnetic order is undecided, since the lowest states are too close to rank with confidence.", "The gap depends on the order: in r²SCAN and on the same k-points, another state, with opposed spins and no net moment, has a gap that is 0.13 eV wider."]}, "run_times": {"this_property": ["Our DFT code, r²SCAN single point with density of states (20 atoms, 96 k-points, 448-point k-mesh for the density of states, spin-polarised): 5.5 min on 16 vCPUs (Intel Xeon)."]}}